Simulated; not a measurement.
{"formula": "V4Ru4Pt5", "space_group": "I4/m", "property": "plasma frequency and Fermi velocity", "method": {"name": "r²SCAN", "program": "The DFT code and BoltzTraP2 26.3.1", "known_error": "In our tests on 28 metals, its plasma frequencies missed the measured ones by 13% in the median and were mostly too high, most of all in the magnets Fe and FeSn, at 1.7 and 2.6 times the measured."}, "notes": ["BoltzTraP2 interpolated the bands from 3515 irreducible k-points. The sums over the Fermi surface are at 300 K, without spin–orbit coupling. The plasma frequency is Drude's, unscreened. All electrons are taken to have one mean free path λ, which isn't calculated. Correlations that make electrons heavier are left out.", "These are the figures of the magnetic order that is given, and can change much with that order.", "The remaining notes are on the crystal's structure and ground state.", "r²SCAN can give a metal moments that are too large, or that the real one lacks, and can choose the wrong order."], "structure": {"cell": {"a": 9.765, "c": 3.849}, "sites": [["V", "8h", 0.1466, 0.237, 0], ["Ru", "8h", 0.0803, 0.6141, 0], ["Pt", "2a", 0, 0, 0], ["Pt", "8h", 0.3046, 0.4538, 0]], "relaxed_in": "r²SCAN", "starting_structure": "a calculated one from the Alexandria database"}, "values": {"plasma_frequency_eV": 3.3, "rms_fermi_velocity_1e5_m_per_s": 2.81, "resistivity_times_mean_free_path_1e-16_ohm_m2": 13.7, "lowest_plasma_frequency_eV": 3.08, "highest_plasma_frequency_eV": 3.69, "resistivity_times_mean_free_path_along_best_axis_1e-16_ohm_m2": 10.5, "resistivity_times_mean_free_path_along_worst_axis_1e-16_ohm_m2": 16.0, "spin_polarisation_of_current_percent": 34}, "ground_state": {"method": "r²SCAN", "program": "dft", "energy_above_hull_meV_per_atom": 105, "magnetic_order": "ferromagnetic"}, "notes_on_the_results": {"notes": ["The plasma frequency is 3.08 eV in the ab plane and 3.69 along c, with a root mean square of 3.30.", "The resistivity times λ is 16.0 × 10⁻¹⁶ Ω m² in the ab plane and 10.5 along c, with a harmonic mean of 13.7.", "The mean plasma frequency is 2.70 eV for the majority spin and 1.89 eV for the minority spin, which add in squares. In these sums the two spins have 0.41 and 0.34 states per eV and atom, with root-mean-square velocities of 3.11 and 2.40 × 10⁵ m/s. With one relaxation time, the current's spin polarisation is 34%, in favour of the majority spin."]}, "run_times": {"this_property": ["r²SCAN single point with band energies, 18 runs (13 atoms, 648 k-points, spin-polarised): from 36 s (bands at 439 k-points) to 1.8 min (bands at 320 k-points) on 16 vCPUs, summing to 21 min.", "BoltzTraP2, band interpolation and Boltzmann transport, 4 runs (13 atoms, 21 bands): from 7 s (56 irreducible k-points) to 20 s (1,311 irreducible k-points) on 4 vCPUs (AMD EPYC), summing to 41 s.", "BoltzTraP2, band interpolation and Boltzmann transport (13 atoms, 21 bands, 3,515 irreducible k-points): 46 s on 32 vCPUs (Intel Xeon).", "Together these used 6.1 vCPU-hours."]}}